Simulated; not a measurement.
{"formula": "KMn(PO4)2", "space_group": "P-1", "property": "refractive index and optical absorption", "method": {"name": "r²SCAN+U by independent particles, moved to HSE06's gap, without excitons, local fields, phonons or spin–orbit coupling", "program": "dft", "known_error": "We have no test on magnets, and in our tests on 54 other crystals with direct gaps over 1.2 eV, it missed the refractive index measured below the gap by 3% on average."}, "notes": ["HSE06 can hold up moments and open a false gap in a compound that is really a metal, as many with one d electron or a mixed valence are.", "The onsets share the error of HSE06's gap. In our tests on 44 magnetic insulators of 3d metals, HSE06 missed the measured gap, mostly an edge of absorption, by 0.7 eV on average, and was usually too wide.", "Coordinates of k are in the reciprocal axes of the conventional cell.", "The remaining notes are on the crystal's structure and ground state.", "In our tests on oxides, the gap in r²SCAN with a U missed measured ones by 0.5 eV on average, and was about as often too wide as too narrow.", "r²SCAN+U can choose the wrong magnetic order, or give one to a crystal that really has none."], "caution": "Some of these results are doubtful; see the notes after them.", "structure": {"cell": {"a": 4.812, "b": 4.816, "c": 7.439, "alpha": 84.84, "beta": 85.04, "gamma": 60.85}, "sites": [["K", "1a", 0, 0, 0], ["Mn", "1b", 0, 0, 0.5], ["P", "2i", 0.3572, 0.3544, 0.2876], ["O", "2i", 0.0814, 0.6766, 0.3451], ["O", "2i", 0.3011, 0.0742, 0.3583], ["O", "2i", 0.3202, 0.702, 0.6532], ["O", "2i", 0.3662, 0.3488, 0.0809]], "relaxed_in": "r²SCAN+U (U = 1.7 eV on Mn)", "starting_structure": "a calculated one from the Open Quantum Materials Database"}, "values": {"refractive_index_at_long_wavelengths": 2.48, "electronic_permittivity": 6.57, "refractive_index_at_589_nm": 1.46, "refractive_index_at_589_nm_by_polarisation": {"at 50° from c": 0.5, "at 42° from a": 1.86, "at 42° from c": 2.03}, "birefringence_at_long_wavelengths": 1.381, "birefringence_at_589_nm": 1.53, "abbe_number": null, "onset_of_direct_absorption_at_1_per_μm_eV": 1.09, "onset_above_band_gap_eV": 0.06, "onset_of_direct_absorption_at_10_per_μm_eV": 1.27, "direct_absorption_at_589_nm_per_μm": 14, "efficiency_of_an_ideal_solar_cell_0.5_μm_thick_by_direct_absorption_percent": 29.6}, "ground_state": {"method": "r²SCAN+U", "program": "dft", "energy_above_hull_meV_per_atom": 90, "magnetic_order": "ferromagnetic", "kind_of_order_is_decided_in_this_method": false}, "notes_on_the_results": {"notes": ["Every transition is moved up by 0.60 eV, which makes the least direct gap 1.09 eV, as in HSE06. The band gap in HSE06 is 1.03 eV, and without phonons nothing is absorbed between the two.", "The transition across r²SCAN+U's least direct gap, at the zone-boundary point k = (0, 0.5, 0), is weak: its Kane energy 2|p|²/m is 0.22 eV, as a mean over polarisations. No transition at that point up to 3.0 eV higher has a mean Kane energy of 1 eV.", "Some polarisation reaches 1 per μm at 1.09 eV, and at 1.29 eV all of them do, a spread of 0.20 eV. The first polarisation lies at 47° from b and the last at 43° from a, 89° apart.", "Up to 8 eV, the mean ε₂, smoothed by 0.1 eV, has 5 peaks, of which the lowest in energy and the most prominent are 15 at 1.4 eV, 3.2 at 3.2 eV, 5.5 at 4.4 eV and 1.8 at 6.5 eV.", "Light of 589 nm lies above the direct gap, so the index there is the real part of a complex one, which we haven't tested and which can change fast with the wavelength. The mean index rises by 0.4138 from 656 to 486 nm, for an Abbe number of 1.1, which doesn't count, since the crystal absorbs at or near those wavelengths.", "The mean indices, the absorption, its onsets and the efficiency are from n and k averaged over the three principal polarisations, whose permittivities are the eigenvalues of the complex tensor. The electronic permittivity is the mean of those eigenvalues in the static limit, and so needn't be the mean index squared. At 589 nm the three polarisations have indices of 0.50, 1.86 and 2.03, and coefficients 4πk/λ of 37, 2.6 and 2.0 per μm. The onsets that are given for single polarisations are for linear ones, which needn't be these. Where the polarisations differ much, a real film or powder can be far from their mean, depending on its grains' size and orientation. For the first polarisation, ε₁ is negative, and a flat face would reflect 61% of the light, so the coefficient says how fast light dies away inside the crystal, and not how much of a beam is absorbed. Strong transitions at lower photon energies push at least one polarisation's ε₁ near or below zero there. Local fields and those transitions' lifetimes would move and weaken that resonance, so the values at this wavelength are only rough.", "Sunlight (AM1.5G) offers 46.4 mA/cm² above the band gap of 1.03 eV, of which a film 500 nm thick on a mirror, with no reflection at its front, absorbs 43.3 by direct transitions. With only the radiative loss of a perfect absorber with that gap, a film's efficiency would be 29.6%. That is as uncertain as the absorption near the edge.", "The shift exceeds the gap that it corrects, so the strength of the absorption near the edge is uncertain. Where that absorption is strong, the index is uncertain too, even at long wavelengths. In a magnet one shift for all transitions is crude, and those within an ion's own shell, which colour many such crystals, are missing.", "The remaining notes are on the crystal's structure and ground state.", "The crystal's relaxation began in space group P-3 with 12 atoms in the primitive cell, and didn't keep that symmetry."]}, "run_times": {"this_property": ["HSE06 single point with band energies (12 atoms, 60 k-points, bands at 10 k-points, spin-polarised): 26 s on 16 vCPUs (AMD EPYC).", "r²SCAN+U single point with independent-particle optics (12 atoms, 288 k-points, 81 bands, k·p interpolation between the k-points, spin-polarised): 30 s on 16 vCPUs (AMD EPYC).", "r²SCAN+U single point with independent-particle optics (12 atoms, 288 k-points, 1 k-point for the optics, 20 empty bands, spin-polarised): 96 s on 16 vCPUs (Intel Xeon).", "Together these used 41 vCPU-minutes."]}}